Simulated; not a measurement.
{"formula": "Ti5Mn4Ag", "space_group": "P4/mmm", "property": "magnetic ordering temperature, exchange couplings and magnons", "method": {"name": "r²SCAN linear response, with a classical Monte Carlo", "program": "The DFT code and UppASD 6.0.2"}, "notes": ["The spins are turned slightly, with all the electrons free to relax, and the energy is mapped on E = −Σ J e·e over pairs of unit vectors, so a positive J favours parallel spins.", "The Curie–Weiss temperature is much rougher than an ordering temperature, and can have the wrong sign where couplings compete.", "A coupling's neighbours are the number of such pairs that an atom of its first site has, on average.", "An element's sites are numbered as they come in the structure.", "The remaining notes are on the crystal's structure and ground state.", "r²SCAN can give a metal moments that are too large, or that the real one lacks, and can choose the wrong order."], "caution": "Some of these results are doubtful; see the notes after them.", "values": {"curie_temperature_K": 576, "mean_field_temperature_K": 978, "curie_weiss_temperature_K": 968, "model_keeps_the_order": true, "magnon_bandwidth_meV": 402, "mean_spins_by_hirshfeld_partitioning_μB": {"Mn1": 2.08, "Mn2": 0.58}, "chief_couplings": [{"pair": "Mn1–Mn1", "distance_Å": 3.0, "neighbours": 4, "J_meV": 35.9}, {"pair": "Mn1–Mn1", "distance_Å": 3.05, "neighbours": 1, "J_meV": 30.9}, {"pair": "Mn1–Mn1", "distance_Å": 4.27, "neighbours": 4, "J_meV": 6.9}, {"pair": "Mn1–Mn1", "distance_Å": 5.22, "neighbours": 4, "J_meV": 7.9}, {"pair": "Mn2–Mn2", "distance_Å": 3.0, "neighbours": 4, "J_meV": 6.3}, {"pair": "Mn1–Mn2", "distance_Å": 3.09, "neighbours": 1, "J_meV": 11.6}, {"pair": "Mn1–Mn2", "distance_Å": 4.3, "neighbours": 4, "J_meV": 4.0}, {"pair": "Mn1–Mn2", "distance_Å": 9.82, "neighbours": 1, "J_meV": 0.8}]}, "structure": {"cell": {"a": 2.997, "c": 15.95}, "sites": [["Ti", "1a", 0, 0, 0], ["Ti", "2g", 0, 0, 0.1957], ["Ti", "2g", 0, 0, 0.3747], ["Mn", "2h", 0.5, 0.5, 0.0955], ["Mn", "2h", 0.5, 0.5, 0.289], ["Ag", "1d", 0.5, 0.5, 0.5]], "relaxed_in": "r²SCAN", "starting_structure": "a calculated one from the Alexandria database"}, "ground_state": {"method": "r²SCAN", "program": "dft", "energy_above_hull_meV_per_atom": 12, "magnetic_order": "ferrimagnetic", "kind_of_order_is_decided_in_this_method": false}, "notes_on_the_results": {"notes": ["In this calculation it is a metal. The moments on Ti1 (1.00 μB), Ti2 (0.72 μB) and Ti3 (0.35 μB) count as induced, and not as spins. Induced moments are by Hirshfeld's partitioning. The spins of Mn1 and Mn2 are given the atoms' own moments, by Hirshfeld's partitioning, since the DFT code's figure for the moment that turns with each is much smaller, or of the other sign. The magnons depend on that choice, and are rough.", "All of one atom's couplings add up to: Mn1 +284, Mn2 +79.2 meV. The model fades them out between 12 and 24 Å, and each sum is of the faded ones, though the chief couplings are given whole.", "In the model this order is stable against every small turn, so no spiral, canting or other order lies lower.", "Near its ordering temperature its more weakly coupled spins have lost most of their order, which loosens the ties among the rest. So that temperature is from a second Monte Carlo, on a larger sample that is shaped for the stiffness left there. It is only an estimate, and may be the temperature at which the order spreads across one of that sample's layers. Pairs with the small moments of Mn2 carry 31% of the couplings. Such moments change their size as they turn, which the model leaves out, so the temperatures are rough.", "The magnons are from linear spin-wave theory without anisotropy, and the stiffness D of ħω = Dq² is 967 meV Å², the geometric mean of three principal values that run from 450 to 1400. That is an exchange stiffness A of 5.8 pJ/m. The stiffness is for the crystal's own net moment, which is 0.41 times the sum of the model's spins. With the two so far apart, neither stiffness is given as a value. The higher magnons would be broadened by the electrons' spin flips.", "The response is on a k-mesh of 648 points, with a smearing of 0.1 eV.", "A metal's distant couplings converge slowly. In our test on 142 metals of up to 16 atoms, by the force theorem, a k-mesh 1.5 times as fine, with the couplings faded out by 36 Å, changed the mean-field temperature by a median 1%. It changed those stiffnesses and magnon speeds that we would give as values by a median 3%, and one in ten by over 14%, and it reversed the order's stability against small turns in 9 of the metals.", "The remaining notes are on the crystal's structure and ground state.", "The magnetic order is undecided, since the lowest states are too close to rank with confidence."]}, "run_times": {"this_property": ["r²SCAN single point (10 atoms, 98 k-points, spin-polarised, light settings): 16 s on 4 vCPUs (AMD EPYC).", "r²SCAN single point with exchange couplings (10 atoms, 648 k-points, spin-polarised): 6.8 min on 8 vCPUs (Intel Xeon).", "UppASD, classical Heisenberg Monte Carlo temperature scan with the model's ground state and spin waves (4 spins and 3,214 couplings per cell, supercells of some thousands of spins): 9.1 min on 4 vCPUs (AMD EPYC).", "UppASD, classical Heisenberg Monte Carlo temperature scan on a larger sample (a supercell of some tens of thousands of spins): 16 min on 16 vCPUs (AMD EPYC).", "Together these used 5.7 vCPU-hours."]}}